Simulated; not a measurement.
{"formula": "Zn2VO4", "space_group": "Imma", "property": "lattice thermal conductivity", "of": {"temperature_K": 600}, "method": {"name": "the phonons' Boltzmann equation with three-phonon, four-phonon and isotope scattering but none by spins, and wave-like tunnelling between branches, on forces from r²SCAN+U", "program": "The DFT code, phono3py 4.13 and FourPhonon 1.3, with our own scripts for the force constants", "known_error": "In our tests near 300 K, some in PBEsol, crystals that were too anharmonic for this method or had imaginary modes came out at 0.3 to 4 times the measured value."}, "notes": ["The crystal is taken as perfectly ordered, and any mixing of its elements on one kind of site, as in a solid solution, would usually lower the conductivity, and greatly if their masses differ widely.", "An element's sites are numbered in the order in which the structure lists them.", "Wavevectors q are in the reciprocal axes of the conventional cell.", "The remaining notes are on the crystal's structure and ground state.", "r²SCAN+U can choose the wrong magnetic order, or give one to a crystal that really has none.", "A U can give moments to a compound with one d electron that really has none, as it does the metal SrVO₃, and VO₂, whose ions really pair."], "caution": "Some of these results are doubtful; see the notes after them.", "structure": {"cell": {"a": 5.929, "b": 5.934, "c": 8.405}, "sites": [["Zn", "4a", 0, 0, 0], ["Zn", "4e", 0, 0.25, 0.6173], ["V", "4c", 0.25, 0.25, 0.25], ["O", "8h", 0, 0.0259, 0.2535], ["O", "8i", 0.2387, 0.25, 0.0271]], "relaxed_in": "r²SCAN+U (U = 1 eV on V)", "starting_structure": "a calculated one from the Materials Project"}, "values": {"conductivity_W_per_m_K": null}, "ground_state": {"method": "r²SCAN+U", "program": "dft", "energy_above_hull_meV_per_atom": 20, "magnetic_order": "antiferromagnetic"}, "notes_on_the_results": {"notes": ["The conductivity isn't settled, since at 600 K the calculated widths of its phonons are on average 8.1% of their frequencies, and we trust this perturbation theory only up to 8%. The fitted force constants give no imaginary phonon.", "The solution itself came to 3.59 W/(m K), as a mean over directions. That and the figures below may be far off, and count as no values. In our tests, crystals that were too anharmonic mostly came out at 0.4 to 0.9 times their measured conductivities, but CuI at 4 times. The force constants were fitted to the forces in 50 randomly displaced supercells, with Born charges found by perturbation theory with PBEsol+U, on the crystal as relaxed in that, with a U of 2.4 eV on V.", "By direction, the solution came to 4.49 W/(m K) along a, 3.05 along b and 3.22 along c.", "The forces are those of the antiferromagnetic state that was calculated, at 0 K. Its spins or orbitals then have less symmetry than the crystal, so the fit averages the force constants over their domains, and misses the harmonic forces by 0.9%. Heat that the spins carry is left out, and so is their scattering of phonons. That scattering would lower the lattice's part, above all where the spins are disordered. In our test at 300 K, MnF₂, MnO and MnTe, and NiO and Fe₂O₃ with a U, came out at 0.7 to 1.4 times their measured conductivities, but Cr₂O₃ at 3.4 times.", "The heat capacity is 3.66 MJ/(m³ K). In displacements as large as classical thermal motion's, the cubic forces are 24% of the harmonic ones. The strongest bonds set that figure, which says little of a loosely held atom. Over all the modes, most of which carry little heat, the phonons' widths are on average 8.1% of their frequencies. Four-phonon collisions make 15% of the scattering of those that carry the heat.", "Half of the heat is carried by phonons below 60 cm⁻¹, and nine tenths below 243, in a spectrum that reaches 734. Half is carried by free paths of over 20 nm, in modes that hold 0.46% of the heat capacity. Half is carried by phonons that are faster than 3.3 km/s, and half by those that live longer than 5.1 ps. These medians follow whichever modes still carry the heat, so more scattering can raise them.", "By frequency, in steps of 50 cm⁻¹ from zero, the shares of the heat are 27, 47, 7, 4, 5, 2 and 3%, with 5% above 350. By branch, counted from the lowest at each wavevector, the first 6 carry 27, 32, 17, 2, 2 and 1%, and the other 36 together 20%.", "These are the 8 modes with the largest shares of the heat on this mesh of 490 wavevectors, each with its number of equivalent wavevectors, its frequency, speed and lifetime, and their joint share: branch 1 at q = (1/7, 1/7, 0), ×4, 42 cm⁻¹, 3.5 km/s, 30 ps, 5.0%; branch 2 at q = (1/7, 1/7, 1/5), ×8, 52 cm⁻¹, 3.5 km/s, 14 ps, 4.3%; branch 3 at q = (1/7, 0, 0), ×2, 55 cm⁻¹, 6.5 km/s, 12 ps, 4.0%; branch 3 at q = (0, 1/7, 0), ×2, 56 cm⁻¹, 6.7 km/s, 10 ps, 3.7%; branch 2 at q = (0, 1/7, 0), ×2, 31 cm⁻¹, 3.8 km/s, 25 ps, 2.9%; branch 3 at q = (0, 0, 1/5), ×2, 53 cm⁻¹, 6.5 km/s, 7.6 ps, 2.5%; branch 3 at q = (1/7, 0, 1/5), ×4, 79 cm⁻¹, 6.4 km/s, 4.5 ps, 2.5%; branch 1 at q = (0, 0, 1/5), ×2, 30 cm⁻¹, 3.7 km/s, 22 ps, 2.4%. The modes nearest Γ also stand for the longer waves that the mesh misses, so their shares, and those of the lowest frequencies, depend on the mesh.", "It would be 14% higher without four-phonon scattering, the same with one isotope of each element, and the same by relaxation times, which treat every collision as resisting the flow. Tunnelling between modes gives 25% of it, or 0.90 W/(m K), which is left out of the shares of the heat above. Our own correction for the longest sound waves, which phono3py's mesh samples poorly, gives 13% of the conductivity. In grains of 100 nm, whose walls scatter every phonon, it is 2.94 W/(m K), or 82% as much. Of the heat in those grains, tunnelling aside, half is carried below 76 cm⁻¹ and nine tenths below 292, and the lowest three branches carry 68%. With the bulk crystal's tunnelling, the conductivity within such a grain is 3.73 W/(m K) along a, 2.38 along b and 2.70 along c. Tunnelling isn't calculated again for the mean values without four-phonon scattering, with one isotope of each element and in grains, but is held at 0.90 W/(m K).", "By the fitted force constants, the lowest optical mode at Γ is 88 cm⁻¹, with 87% of its kinetic energy on Zn (84% on Zn1) and 11% on V; and the lowest mode of the waves that double the cell, at q = (0, 1/2, 1/2), is 76 cm⁻¹, moving the atoms mostly along a, with 47% of its kinetic energy on Zn (34% on Zn2 and 13% on Zn1), 29% on V and 25% on O (12% on O2 and 12% on O1).", "At 600 K its phonons are strongly damped. Heat then also shifts their frequencies, which is left out, and can change the value by a third or more.", "A separate calculation of its harmonic spectrum, by frozen waves, found no imaginary mode at its own wavevectors."]}, "run_times": {"this_property": ["Drawing of randomly displaced supercells: 3 s on 4 vCPUs (AMD EPYC).", "r²SCAN+U single point, 12 runs (spin-polarised): from 5 s (112 atoms, 6 k-points) to 26 s (140 atoms, 12 k-points) on one H100 GPU, summing to 1.7 min.", "r²SCAN+U single point, 20 runs (spin-polarised): from 1.7 min (84 atoms, 6 k-points) to 15 min (140 atoms, 4 k-points) on 4 vCPUs, summing to 72 min.", "r²SCAN+U single point, 22 runs (spin-polarised): from 48 s (112 atoms, 6 k-points) to 6.6 min (140 atoms, 2×2×2 k-mesh) on 16 vCPUs, summing to 45 min.", "PBEsol+U single point, 2 runs (28 atoms, 32 k-points, spin-polarised): 14 to 17 s each on 4 vCPUs (AMD EPYC).", "PBEsol+U single point (28 atoms, 147 k-points, spin-polarised): 15 s on 16 vCPUs (AMD EPYC).", "PBEsol+U search for the lowest filling of the orbitals (28 atoms, 15 k-points, spin-polarised, light settings): 67 s on 4 vCPUs (AMD EPYC).", "PBEsol+U relaxation (28 atoms, 32 k-points, spin-polarised, 6 steps): 19 s on 16 vCPUs (AMD EPYC).", "PBEsol+U single point with band energies, 3 runs (28 atoms, 147 k-points, spin-polarised): from 18 s (bands at 42 k-points) to 27 s (bands at 82 k-points) on 16 vCPUs (AMD EPYC), summing to 65 s.", "PBEsol+U DFPT permittivity and Born charges with their ground state (28 atoms, 81 k-points, 160-point k-mesh for the field's response in a reduced basis, spin-polarised): 5.8 min on 32 vCPUs (Intel Xeon).", "phono3py and FourPhonon, phonon Boltzmann transport with three-phonon scattering and randomly sampled four-phonon processes, after a fit of force constants to given forces (14 atoms, 490 three-phonon q-points): 4.0 min on 16 vCPUs (AMD EPYC).", "Together these used 21 vCPU-hours and 1.7 min of an H100."]}}